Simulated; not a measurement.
{"molecule": "ZrOCl", "what": "How chlorooxozirconium ionises, takes up an electron and breaks into ions, in the gas", "formula": "ClOZr", "about": "Each species is calculated as one molecule in vacuum, in its lowest form found. Molecules are chosen to fill series, and some have never been made.", "series": ["The ions of MOCl, in the gas", "The ions of Zr(O)X, in the gas", "The ions of ZrOClₙ, in the gas", "Ions by the loss of O from MOCl, in the gas", "Ions by the loss of O from Zr(O)X, in the gas", "Ions by the loss of O from ZrOClₙ, in the gas", "Ions by the loss of Cl from MOCl, in the gas", "Ions by the loss of X from Zr(O)X, in the gas"], "method": {"program": "PySCF 2.15.1, with density fitting. Our own code converges most of its orbitals, by direct minimisation, moves the atoms, and does some of its sums in a faster order.", "structures": "Relaxed in ωB97X-D3(BJ) and def2-TZVP (def2-SVP on C and H past 12 atoms), with core potentials beyond Kr, and with diffuse s and p functions for an anion. Differences of its forces gave the harmonic vibrations. Hirshfeld's charges and spins rest on spherical, spin-restricted Hartree–Fock atoms in their ground configurations, with fractional fillings.", "search": "A neutral's shapes, conformers and spins were searched with the learned potential OrbMol-v2, and then with DFT. Each ion was relaxed in its likely spins, first in def2-SVP, from the neutral's structure, from forms that the potential proposed and, with up to 8 atoms, from stretched and bent ones. It's the lowest form that any start reached, even if its bonds changed. Other isomers weren't searched for, and may lie lower.", "energies": "Differences of single points on those structures, with all electrons and scalar relativity (X2C), in x2c-TZVPPall with diffuse s, p and d functions (on H, x2c-TZVPall with a diffuse s). Each electronic state is the lowest found in ωB97X-D3(BJ), and the other methods start from it. Open shells are unrestricted, and so is a singlet where that was found to lower it. The main method is ωB97M-V, whose VV10 term is added after convergence, and B2GP-PLYP is a double hybrid. Each species has the spin that is lowest in ωB97M-V, unless all three other functionals put another lower. PBE0, and r²SCAN more so, tend to spread a hole or an extra electron too widely, which makes such ions too stable. An anion counts only if it holds its electron, in ωB97M-V and at its own structure, since the energy of one that doesn't depends on the basis.", "CCSD(T)": "On BHandHLYP's determinant of the same state, in x2c-QZVPPall with diffuse s to f functions (on H, x2c-TZVPPall with diffuse s and p). The empty orbitals are cut to the natural ones with fillings over about 10⁻⁴, and MP2 adds the rest. The valence is correlated, with the outer core of groups 1 to 12 and the filled d shell of groups 13 and 14. It isn't extrapolated to a complete basis.", "shared_terms": "Every method's value includes the same spin–orbit shift, from two-component X2C with Boettger's screening, in a split-valence basis, with 30% exact and 70% non-collinear Slater exchange, whose spin part is scaled where a transition metal's spin would otherwise change. In tests that scaling itself lowered a state by up to 0.14 eV (2% of an ionisation energy), and which states had it isn't recorded. The shift can also miss much of a degenerate level's lowering, which matters most in small radicals of heavy metals. Adiabatic values and thresholds are for 0 K, with the same unscaled zero-point energies. Vertical ones have none. An affinity is positive where the anion lies below the neutral.", "neutrals_whose_search_was_refined_in_PBE0-D3(BJ)_in_dft": ["ZrCl"]}, "checks_against_measurements": ["On 24 measured vertical ionisation energies of transition metals' compounds (d⁰ and d¹⁰ halides and oxides, metallocenes and two carbonyls), ωB97M-V is off by a mean of 0.22 eV (2.3%), which passes the limit of 5% that was set beforehand, as do its trends. It had no case like this one, so this counts as unchecked.", "On 23 measured adiabatic ionisation energies of transition metals' compounds (small oxides, carbonyls, Cp compounds and three monofluorides), ωB97M-V is off by a mean of 0.22 eV (2.9%), which passes the limit of 5% that was set beforehand, as do its trends. It had no case like this one, so this counts as unchecked.", "On 36 measured adiabatic electron affinities of transition metals' compounds (mostly oxides and carbonyls, with only two halides), ωB97M-V is off by a mean of 0.20 eV (9.8%), which passes the limit of 12% that was set beforehand, as do its trends. It had no case like this one, so this counts as unchecked.", "On 14 measured vertical detachment energies (two thirds of them of metal halides' closed-shell anions), ωB97M-V is off by a mean of 0.13 eV (2.7%), but that is too few to judge. It gave no value for 1 more. Its mean signed error is -2.0%, and its largest is 0.22 eV. Its differences between related molecules are 17% off, and 5 of the 5 that are clearly not zero have the right sign. The other methods' mean errors are PBE0-D3(BJ) 11.1% on 14, r²SCAN-D4 15.0% on 14, B2GP-PLYP-D3(BJ) 5.4% on 14, CCSD(T) 1.2% on 14.", "On 16 measured thresholds of dissociative ionisation (of halomethanes, three hydrides and three carbonyls), ωB97M-V is off by a mean of 0.25 eV (2.1%), which passes the limit of 3% that was set beforehand, as do its trends. It had no case like this one, so this counts as unchecked.", "Vertical affinities and the other thresholds have no check of their own."], "check_of_the_search": "120 of these molecules, of up to 25 atoms, were drawn at random and calculated again from other starts, with twice the search. Of 63 main-group ones, 59 kept their ionisation energies and adiabatic affinity within 0.05 eV (about 0.5% of an ionisation energy), and in 1 a value changed by over 0.2 eV or only one search found the ion. Of 57 with a transition metal, 54 kept their ionisation energies and adiabatic affinity within 0.05 eV (about 0.5% of an ionisation energy), and in none a value changed by over 0.2 eV or only one search found the ion.", "check_in_a_second_code": "Psi4 1.11 repeated ωB97M-V's single points for 56 small molecules drawn at random, from its own first guess and with no search for the electronic state. Of 99 adiabatic ionisation energies and affinities, 88 agree within 0.02 eV (about 0.2% of an ionisation energy, or 1% of an affinity), and 9 differ by over 0.1 eV. In 8 of those Psi4's total energies are the higher, as they would be if it stopped in a higher state. The median difference is 0.3 meV. ", "doubts": ["Some of these results are doubtful; see the notes after them."], "ionisation": {"vertical_ionisation_energy": {"eV": {"ωB97M-V": 7.22, "PBE0-D3(BJ)": 7.3, "r²SCAN-D4": 7.27, "B2GP-PLYP-D3(BJ)": 7.18, "CCSD(T)": 7.2}, "agreement": "They agree on its sign, and span 0.12 eV (2% of ωB97M-V's).", "of_which_eV": {"spin–orbit": 0.0}}, "adiabatic_ionisation_energy": {"eV": {"ωB97M-V": 7.13, "PBE0-D3(BJ)": 7.2, "r²SCAN-D4": 7.21, "B2GP-PLYP-D3(BJ)": 7.16, "CCSD(T)": 7.16}, "agreement": "They agree on its sign, and span 0.08 eV (1% of ωB97M-V's).", "of_which_eV": {"zero-point": 0.01, "spin–orbit": 0.0}}, "the_ion's_relaxation_from_the_neutral's_structure_in_ωB97M-V_eV": -0.1, "the_orbital_that_is_emptied_in_ωB97M-V": {"percent_on": {"Zr 5s": 49, "Zr 4d": 42, "beyond the free atoms' filled and partly filled shells": 7}, "rms_radius_Å": 1.8, "without_that_electron_it_is_a": "singlet"}}, "attachment": {"vertical_electron_affinity": {"eV": {"ωB97M-V": 1.49, "PBE0-D3(BJ)": 1.42, "r²SCAN-D4": 1.38, "B2GP-PLYP-D3(BJ)": 1.45, "CCSD(T)": 1.67}, "agreement": "They agree on its sign, and span 0.29 eV (19% of ωB97M-V's).", "of_which_eV": {"spin–orbit": 0.01}}, "adiabatic_electron_affinity": {"eV": {"ωB97M-V": 1.56, "PBE0-D3(BJ)": 1.48, "r²SCAN-D4": 1.46, "B2GP-PLYP-D3(BJ)": 1.46, "CCSD(T)": 1.73}, "agreement": "They agree on its sign, and span 0.27 eV (17% of ωB97M-V's).", "of_which_eV": {"zero-point": 0.01, "spin–orbit": 0.02}}, "anion's_vertical_detachment_energy": {"eV": {"ωB97M-V": 1.6, "PBE0-D3(BJ)": 1.55, "r²SCAN-D4": 1.5, "B2GP-PLYP-D3(BJ)": 1.49, "CCSD(T)": 1.76}, "agreement": "They agree on its sign, and span 0.27 eV (17% of ωB97M-V's).", "of_which_eV": {"spin–orbit": 0.02}}, "the_ion's_relaxation_from_the_neutral's_structure_in_ωB97M-V_eV": -0.05, "the_extra_electron's_orbital_in_the_relaxed_anion_in_ωB97M-V": {"percent_on": {"Zr 5s": 67, "Zr 4d": 13, "beyond the free atoms' filled and partly filled shells": 15}, "rms_radius_Å": 2.3, "note": "One of the two states is a broken-symmetry singlet, which can make this orbital too local.", "without_that_electron_it_is_a": "doublet"}}, "breaking": {"a_threshold_is": "The least energy that an electron has to bring, for two parts at rest in their lowest forms. An ion can appear later than that, since no barrier or rate of breaking is calculated, and attachment happens only at the molecule's resonances, which aren't calculated either. A negative threshold means that the step gives out energy. To break a bond into neutrals or an ion pair, an electron usually has to excite the molecule first, which can take several eV more than the energy given. Only the breaks that are listed were calculated, and another, such as one within a ligand or the loss of H2 or HX, may need less.", "breaks": [{"parts": [{"species": "ZrCl", "name": "zirconium monochloride", "spins": {"ZrCl": "quartet", "ZrCl⁺": "triplet", "ZrCl⁻": "triplet"}, "in_ωB97M-V_eV": {"adiabatic ionisation energy": 6.52, "adiabatic electron affinity": 1.13}}, {"species": "O", "name": "oxygen atom", "spins": {"O": "triplet", "O⁺": "quartet", "O⁻": "doublet"}, "in_ωB97M-V_eV": {"adiabatic ionisation energy": 13.79, "adiabatic electron affinity": 1.47}}], "thresholds": [{"bond dissociation energy at 0 K": "ZrOCl → ZrCl + O", "eV": {"ωB97M-V": 7.78, "PBE0-D3(BJ)": 7.63, "r²SCAN-D4": 7.82, "B2GP-PLYP-D3(BJ)": 8.07, "CCSD(T)": 8.08}, "agreement": "They agree on its sign, and span 0.45 eV (6% of ωB97M-V's).", "of_which_eV": {"zero-point": -0.07, "spin–orbit": 0.0}}, {"dissociative ionisation": "e⁻ + ZrOCl → ZrCl⁺ + O + 2 e⁻", "eV": {"ωB97M-V": 14.3, "PBE0-D3(BJ)": 14.26, "r²SCAN-D4": 14.49, "B2GP-PLYP-D3(BJ)": 14.53, "CCSD(T)": 14.56}, "agreement": "They agree on its sign, and span 0.30 eV (2% of ωB97M-V's).", "of_which_eV": {"zero-point": -0.07, "spin–orbit": -0.01}, "dissociation_energy_of_ZrOCl⁺_into_these_in_ωB97M-V_eV": 7.17}, {"dissociative ionisation": "e⁻ + ZrOCl → ZrCl + O⁺ + 2 e⁻", "eV": {"ωB97M-V": 21.56, "PBE0-D3(BJ)": 21.46, "r²SCAN-D4": 21.51, "B2GP-PLYP-D3(BJ)": 21.72, "CCSD(T)": 21.59}, "agreement": "They agree on its sign, and span 0.26 eV (1% of ωB97M-V's).", "of_which_eV": {"zero-point": -0.07, "spin–orbit": 0.0}, "dissociation_energy_of_ZrOCl⁺_into_these_in_ωB97M-V_eV": 14.43}, {"dissociative attachment": "e⁻ + ZrOCl → ZrCl⁻ + O", "eV": {"ωB97M-V": 6.65, "PBE0-D3(BJ)": 6.69, "r²SCAN-D4": 6.93, "B2GP-PLYP-D3(BJ)": 6.99, "CCSD(T)": 6.79}, "agreement": "They agree on its sign, and span 0.34 eV (5% of ωB97M-V's).", "of_which_eV": {"zero-point": -0.08, "spin–orbit": -0.01}, "dissociation_energy_of_ZrOCl⁻_into_these_in_ωB97M-V_eV": 8.2}, {"dissociative attachment": "e⁻ + ZrOCl → ZrCl + O⁻", "eV": {"ωB97M-V": 6.31, "PBE0-D3(BJ)": 6.27, "r²SCAN-D4": 6.34, "B2GP-PLYP-D3(BJ)": 6.7, "CCSD(T)": 6.69}, "agreement": "They agree on its sign, and span 0.43 eV (7% of ωB97M-V's).", "of_which_eV": {"zero-point": -0.07, "spin–orbit": -0.01}, "dissociation_energy_of_ZrOCl⁻_into_these_in_ωB97M-V_eV": 7.86}, {"ion pair": "e⁻ + ZrOCl → ZrCl⁺ + O⁻ + e⁻", "eV": {"ωB97M-V": 12.83, "PBE0-D3(BJ)": 12.89, "r²SCAN-D4": 13.0, "B2GP-PLYP-D3(BJ)": 13.16, "CCSD(T)": 13.17}, "agreement": "They agree on its sign, and span 0.34 eV (3% of ωB97M-V's).", "of_which_eV": {"zero-point": -0.07, "spin–orbit": -0.01}}]}, {"parts": [{"species": "ZrO", "name": "zirconium monoxide", "spins": {"ZrO": "singlet", "ZrO⁺": "doublet", "ZrO⁻": "doublet"}, "in_ωB97M-V_eV": {"adiabatic ionisation energy": 6.68, "adiabatic electron affinity": 1.12}}, {"species": "Cl", "name": "chlorine atom", "spins": {"Cl": "doublet", "Cl⁺": "triplet", "Cl⁻": "singlet"}, "in_ωB97M-V_eV": {"adiabatic ionisation energy": 12.99, "adiabatic electron affinity": 3.59}}], "thresholds": [{"bond dissociation energy at 0 K": "ZrOCl → ZrO + Cl", "eV": {"ωB97M-V": 4.82, "PBE0-D3(BJ)": 4.89, "r²SCAN-D4": 4.96, "B2GP-PLYP-D3(BJ)": 4.85, "CCSD(T)": 4.73}, "agreement": "They agree on its sign, and span 0.23 eV (5% of ωB97M-V's).", "of_which_eV": {"zero-point": -0.03, "spin–orbit": -0.05}}, {"dissociative ionisation": "e⁻ + ZrOCl → ZrO⁺ + Cl + 2 e⁻", "eV": {"ωB97M-V": 11.49, "PBE0-D3(BJ)": 11.59, "r²SCAN-D4": 11.73, "B2GP-PLYP-D3(BJ)": 11.61, "CCSD(T)": 11.62}, "agreement": "They agree on its sign, and span 0.24 eV (2% of ωB97M-V's).", "of_which_eV": {"zero-point": -0.03, "spin–orbit": -0.04}, "dissociation_energy_of_ZrOCl⁺_into_these_in_ωB97M-V_eV": 4.36}, {"dissociative ionisation": "e⁻ + ZrOCl → ZrO + Cl⁺ + 2 e⁻", "eV": {"ωB97M-V": 17.8, "PBE0-D3(BJ)": 17.86, "r²SCAN-D4": 17.99, "B2GP-PLYP-D3(BJ)": 17.74, "CCSD(T)": 17.63}, "agreement": "They agree on its sign, and span 0.36 eV (2% of ωB97M-V's).", "of_which_eV": {"zero-point": -0.03, "spin–orbit": -0.02}, "dissociation_energy_of_ZrOCl⁺_into_these_in_ωB97M-V_eV": 10.67}, {"dissociative attachment": "e⁻ + ZrOCl → ZrO⁻ + Cl", "eV": {"ωB97M-V": 3.69, "PBE0-D3(BJ)": 3.75, "r²SCAN-D4": 3.88, "B2GP-PLYP-D3(BJ)": 3.78, "CCSD(T)": 3.53}, "agreement": "They agree on its sign, and span 0.35 eV (9% of ωB97M-V's).", "of_which_eV": {"zero-point": -0.04, "spin–orbit": -0.05}, "dissociation_energy_of_ZrOCl⁻_into_these_in_ωB97M-V_eV": 5.25}, {"dissociative attachment": "e⁻ + ZrOCl → ZrO + Cl⁻", "eV": {"ωB97M-V": 1.23, "PBE0-D3(BJ)": 1.37, "r²SCAN-D4": 1.39, "B2GP-PLYP-D3(BJ)": 1.34, "CCSD(T)": 1.21}, "agreement": "They agree on its sign, and span 0.18 eV (15% of ωB97M-V's).", "of_which_eV": {"zero-point": -0.03, "spin–orbit": -0.01}, "dissociation_energy_of_ZrOCl⁻_into_these_in_ωB97M-V_eV": 2.79}, {"ion pair": "e⁻ + ZrOCl → ZrO⁺ + Cl⁻ + e⁻", "eV": {"ωB97M-V": 7.91, "PBE0-D3(BJ)": 8.07, "r²SCAN-D4": 8.16, "B2GP-PLYP-D3(BJ)": 8.1, "CCSD(T)": 8.09}, "agreement": "They agree on its sign, and span 0.25 eV (3% of ωB97M-V's).", "of_which_eV": {"zero-point": -0.03, "spin–orbit": 0.0}}]}], "notes": ["In ωB97M-V the lowest dissociative ionisation here is e⁻ + ZrOCl → ZrO⁺ + Cl + 2 e⁻, at 11.49 eV. It's the lowest in the other methods too.", "In ωB97M-V the lowest dissociative attachment here is e⁻ + ZrOCl → ZrO + Cl⁻, at 1.23 eV. It's the lowest in the other methods too."]}, "structures": [{"species": "ZrOCl", "spin": "doublet", "⟨S²⟩_in_ωB97M-V": 0.75, "starts_relaxed": {"by the learned potential": 8, "by DFT": 5}, "in_ωB97X-D3(BJ)": {"parts": [{"part": "Zr", "count": 1, "Hirshfeld_charge_e": 0.7, "Hirshfeld_spin": 0.98}, {"part": "O", "count": 1, "distances_Å": {"Zr–O": 1.72}, "Hirshfeld_charge_e": -0.46, "Hirshfeld_spin": 0.0}, {"part": "Cl", "count": 1, "distances_Å": {"Zr–Cl": 2.358}, "Hirshfeld_charge_e": -0.24, "Hirshfeld_spin": 0.01}], "angles_degrees": {"Cl–Zr–O": [112]}, "zero_point_energy_eV": 0.098, "harmonic_wavenumbers_cm⁻¹": "176 397 1002", "atoms_Å": "Zr 0.000 0.000 0.000; O 1.337 -0.943 -0.530; Cl -1.900 -0.353 -1.352"}}, {"species": "ZrOCl⁺", "spin": "singlet", "starts_relaxed": {"by the learned potential": 24, "by DFT": 8}, "in_ωB97X-D3(BJ)": {"parts": [{"part": "Zr", "count": 1, "Hirshfeld_charge_e": 1.39}, {"part": "O", "count": 1, "distances_Å": {"Zr–O": 1.681}, "Hirshfeld_charge_e": -0.33}, {"part": "Cl", "count": 1, "distances_Å": {"Zr–Cl": 2.279}, "Hirshfeld_charge_e": -0.07}], "angles_degrees": {"Cl–Zr–O": [108]}, "zero_point_energy_eV": 0.109, "harmonic_wavenumbers_cm⁻¹": "204 468 1078", "atoms_Å": "Zr 0.000 0.000 0.000; O 1.246 -0.977 -0.566; Cl -1.829 -0.367 -1.309"}}, {"species": "ZrOCl⁻", "spin": "singlet", "⟨S²⟩_in_ωB97M-V": 0.15, "spins_relaxed": ["singlet", "triplet"], "electronic_energies_of_other_low_spins_over_this_one_eV": {"triplet": {"ωB97M-V": 0.3, "PBE0-D3(BJ)": 0.15, "r²SCAN-D4": 0.11, "B2GP-PLYP-D3(BJ)": 0.24}}, "starts_relaxed": {"by the learned potential": 40, "by DFT": 16}, "in_ωB97X-D3(BJ)": {"parts": [{"part": "Zr", "count": 1, "Hirshfeld_charge_e": -0.09, "Hirshfeld_spin": 0.0}, {"part": "O", "count": 1, "distances_Å": {"Zr–O": 1.751}, "Hirshfeld_charge_e": -0.55, "Hirshfeld_spin": 0.0}, {"part": "Cl", "count": 1, "distances_Å": {"Zr–Cl": 2.44}, "Hirshfeld_charge_e": -0.37, "Hirshfeld_spin": 0.0}], "angles_degrees": {"Cl–Zr–O": [113]}, "zero_point_energy_eV": 0.088, "harmonic_wavenumbers_cm⁻¹": "155 330 935", "atoms_Å": "Zr 0.000 0.000 0.000; O 1.372 -0.961 -0.509; Cl -1.990 -0.351 -1.368"}}], "notes_on_the_results": {"doubts": ["ωB97M-V is 0.38 eV from CCSD(T) for e⁻ + ZrOCl → ZrCl + O⁻, so the main value is unsure.", "CCSD(T) is unsure, since its triples move it by 0.67 eV for e⁻ + ZrOCl → ZrCl + O⁺ + 2 e⁻ (and over 0.6 eV for 1 more threshold).", "In ωB97M-V, ZrOCl⁻ is a mixture of spins (⟨S²⟩ is 0.15, against 0.00 for a pure singlet), and no energy is corrected for that.", "The doublet of ZrCl lies too close to its quartet to be sure of its spin.", "In the reference determinant of B2GP-PLYP-D3(BJ), ZrCl⁻ is a mixture of spins (⟨S²⟩ is 2.22, against 2.00 for a pure triplet), which makes B2GP-PLYP-D3(BJ) less sure.", "The methods disagree on the spin of ZrO: the triplet is lower in PBE0-D3(BJ) and r²SCAN-D4, by up to 0.09 eV. The relaxed ZrO is taken as the singlet in every method.", "In ωB97M-V, ZrO is a mixture of spins (⟨S²⟩ is 0.49, against 0.00 for a pure singlet), and no energy is corrected for that.", "In the reference determinant of CCSD(T), ZrOCl⁻ at the neutral's structure is a mixture of spins (⟨S²⟩ is 0.46, against 0.00 for a pure singlet), which makes CCSD(T) less sure."]}, "run_times": ["search over shapes, conformers and spins, with the learned potential OrbMol-v2, 2 runs (2 to 3 atoms): 11 to 12 s each on 4 vCPUs (AMD EPYC).", "ωB97X-D3(BJ) relaxations of a neutral species, with its vibrations, and its single points in four functionals and with spin–orbit coupling, and its ions at that structure, its Hartree–Fock orbitals and its dipole in small fields, in PySCF, 5 runs (1 to 3 atoms): 20 to 316 s each on 4 vCPUs (AMD EPYC).", "CCSD(T) in a quadruple-zeta basis, in PySCF, 3 runs (3 atoms): 30 to 323 s each on 8 vCPUs (AMD EPYC, Intel Xeon).", "search over the ions' shapes, conformers and spins, with the learned potential OrbMol-v2 (3 atoms): 16 s on 4 vCPUs (Intel Xeon).", "ωB97X-D3(BJ) relaxations of a cation, with its vibrations, and its single points in four functionals and with spin–orbit coupling, in PySCF, 5 runs (1 to 3 atoms): 7 to 145 s each on 4 vCPUs (AMD EPYC).", "ωB97X-D3(BJ) relaxations of an anion, with its vibrations, and its single points in four functionals and with spin–orbit coupling, in PySCF, 5 runs (1 to 3 atoms): 10 to 432 s each on 4 vCPUs (AMD EPYC).", "CCSD(T) in a quadruple-zeta basis, in PySCF, 12 runs (1 to 2 atoms): 5 to 272 s each on 4 vCPUs (AMD EPYC, Intel Xeon).", "a repeat of two charges' ωB97M-V single points, for the orbital between them, in PySCF (3 atoms): 84 s on 4 vCPUs (Intel Xeon)."]}